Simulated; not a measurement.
{"series": "Ions by the loss of allyl from MoCp(allyl)(CO)ₙ, in the gas", "what_changes": "the number of CO ligands, n", "about": "These values are gathered from the members' own records, and the series may have further members that aren't given here. A pair of members is compared in the methods that have both. The methods disagree on it if two put it in opposite orders, each by more than any stated margin, and it's otherwise too close to tell if one is within that margin. Signs are counted likewise. A percentage is null where the mean size is within the margin. Agreement between methods doesn't show that they're right.", "quantities": [{"quantity": "the threshold at 0 K of dissociative attachment, with the electron on what is lost, in eV", "methods_and_checks": ["A threshold is the least energy that an electron has to bring for the parts at rest, with no barrier or resonance calculated, and a negative one means that the step gives out energy. Single points in PySCF, in a triple-zeta basis with diffuse functions (quadruple zeta for CCSD(T)), on ωB97X-D3(BJ) structures, with a shared spin–orbit shift and, unless the value is vertical, zero-point energy. A member may never have been made. Each ion has the lowest form that any start reached. Other isomers weren't searched for, and may lie lower. Thresholds of attachment aren't checked against measurements."], "members": [{"member": "e⁻ + MoCp(allyl) → MoCp + allyl⁻", "note": "The methods disagree on the spin of MoCp(allyl): the singlet is lower in B2GP-PLYP-D3(BJ), by up to 0.10 eV. The relaxed MoCp(allyl) is taken as the triplet in every method.", "ωB97M-V": 3.27, "PBE0-D3(BJ)": 3.21, "r²SCAN-D4": 3.09, "B2GP-PLYP-D3(BJ)": 3.45}, {"member": "e⁻ + MoCp(allyl)(CO) → MoCp(CO) + allyl⁻", "note": "The triplet of MoCp(allyl)(CO) lies too close to its singlet to be sure of its spin. The sextet of MoCp(CO) lies too close to its doublet to be sure of its spin. Its own record has more doubts.", "ωB97M-V": 2.93, "PBE0-D3(BJ)": 2.91, "r²SCAN-D4": 2.9, "B2GP-PLYP-D3(BJ)": 3.16}, {"member": "e⁻ + MoCp(allyl)(CO)2 → MoCp(CO)2 + allyl⁻", "ωB97M-V": 2.88, "PBE0-D3(BJ)": 2.95, "r²SCAN-D4": 2.86, "B2GP-PLYP-D3(BJ)": 3.23}], "agreement": {"margin": 0.05, "all methods": {"on_each_member's_sign": {"agree": 3, "disagree": 0}, "on_each_pair's_order": {"agree": 2, "disagree": 0, "too_close_to_tell": 1}}, "PBE0-D3(BJ) against ωB97M-V": {"on_each_member's_sign": {"agree": 3, "disagree": 0}, "on_each_pair's_order": {"agree": 2, "disagree": 0, "too_close_to_tell": 1}, "mean_difference": -0.00333, "mean_absolute_difference_as_percent_of_the_mean_size": 1.7, "mean_absolute_difference_in_changes_between_members_as_percent_of_their_mean_size": 33.3}, "r²SCAN-D4 against ωB97M-V": {"on_each_member's_sign": {"agree": 3, "disagree": 0}, "on_each_pair's_order": {"agree": 2, "disagree": 0, "too_close_to_tell": 1}, "mean_difference": -0.0767, "mean_absolute_difference_as_percent_of_the_mean_size": 2.5, "mean_absolute_difference_in_changes_between_members_as_percent_of_their_mean_size": 41.0}, "B2GP-PLYP-D3(BJ) against ωB97M-V": {"on_each_member's_sign": {"agree": 3, "disagree": 0}, "on_each_pair's_order": {"agree": 2, "disagree": 0, "too_close_to_tell": 1}, "mean_difference": 0.253, "mean_absolute_difference_as_percent_of_the_mean_size": 8.4, "mean_absolute_difference_in_changes_between_members_as_percent_of_their_mean_size": 43.6}}}, {"quantity": "the threshold at 0 K of dissociative ionisation, in eV", "methods_and_checks": ["A threshold is the least energy that an electron has to bring for the parts at rest, with no barrier or resonance calculated, and a negative one means that the step gives out energy. Single points in PySCF, in a triple-zeta basis with diffuse functions (quadruple zeta for CCSD(T)), on ωB97X-D3(BJ) structures, with a shared spin–orbit shift and, unless the value is vertical, zero-point energy. A member may never have been made. Each ion has the lowest form that any start reached. Other isomers weren't searched for, and may lie lower. The check that follows covers only the members that are marked as within it. On 16 measured thresholds of dissociative ionisation (of halomethanes, three hydrides and three carbonyls), ωB97M-V is off by a mean of 0.25 eV (2.1%), which passes the limit of 3% that was set beforehand, as do its trends."], "members": [{"member": "e⁻ + MoCp(allyl) → MoCp⁺ + allyl + 2 e⁻", "note": "The methods disagree on the spin of MoCp(allyl): the singlet is lower in B2GP-PLYP-D3(BJ), by up to 0.10 eV. The relaxed MoCp(allyl) is taken as the triplet in every method.", "ωB97M-V": 9.5, "PBE0-D3(BJ)": 9.4, "r²SCAN-D4": 9.36, "B2GP-PLYP-D3(BJ)": 9.55}, {"member": "e⁻ + MoCp(allyl)(CO) → MoCp(CO)⁺ + allyl + 2 e⁻", "note": "The triplet of MoCp(allyl)(CO) lies too close to its singlet to be sure of its spin.", "ωB97M-V": 9.77, "PBE0-D3(BJ)": 9.72, "r²SCAN-D4": 9.69, "B2GP-PLYP-D3(BJ)": 10.11}, {"member": "e⁻ + MoCp(allyl)(CO)2 → MoCp(CO)2⁺ + allyl + 2 e⁻", "note": "The singlet of MoCp(CO)2⁺ lies too close to its triplet to be sure of its spin.", "ωB97M-V": 10.15, "PBE0-D3(BJ)": 10.27, "r²SCAN-D4": 10.21, "B2GP-PLYP-D3(BJ)": 10.73}], "agreement": {"margin": 0.05, "all methods": {"on_each_member's_sign": {"agree": 3, "disagree": 0}, "on_each_pair's_order": {"agree": 3, "disagree": 0}}, "PBE0-D3(BJ) against ωB97M-V": {"on_each_member's_sign": {"agree": 3, "disagree": 0}, "on_each_pair's_order": {"agree": 3, "disagree": 0}, "mean_difference": -0.01, "mean_absolute_difference_as_percent_of_the_mean_size": 0.9, "mean_absolute_difference_in_changes_between_members_as_percent_of_their_mean_size": 33.8}, "r²SCAN-D4 against ωB97M-V": {"on_each_member's_sign": {"agree": 3, "disagree": 0}, "on_each_pair's_order": {"agree": 3, "disagree": 0}, "mean_difference": -0.0533, "mean_absolute_difference_as_percent_of_the_mean_size": 1.0, "mean_absolute_difference_in_changes_between_members_as_percent_of_their_mean_size": 30.8}, "B2GP-PLYP-D3(BJ) against ωB97M-V": {"on_each_member's_sign": {"agree": 3, "disagree": 0}, "on_each_pair's_order": {"agree": 3, "disagree": 0}, "mean_difference": 0.323, "mean_absolute_difference_as_percent_of_the_mean_size": 3.3, "mean_absolute_difference_in_changes_between_members_as_percent_of_their_mean_size": 81.5}}}, {"quantity": "the threshold at 0 K of dissociative attachment, with the electron on what remains, in eV", "methods_and_checks": ["A threshold is the least energy that an electron has to bring for the parts at rest, with no barrier or resonance calculated, and a negative one means that the step gives out energy. Single points in PySCF, in a triple-zeta basis with diffuse functions (quadruple zeta for CCSD(T)), on ωB97X-D3(BJ) structures, with a shared spin–orbit shift and, unless the value is vertical, zero-point energy. A member may never have been made. Each ion has the lowest form that any start reached. Other isomers weren't searched for, and may lie lower. Thresholds of attachment aren't checked against measurements."], "members": [{"member": "e⁻ + MoCp(allyl) → MoCp⁻ + allyl", "note": "The methods disagree on the spin of MoCp(allyl): the singlet is lower in B2GP-PLYP-D3(BJ), by up to 0.10 eV. The relaxed MoCp(allyl) is taken as the triplet in every method.", "ωB97M-V": 2.81, "PBE0-D3(BJ)": 2.64, "r²SCAN-D4": 2.37, "B2GP-PLYP-D3(BJ)": 2.97}, {"member": "e⁻ + MoCp(allyl)(CO) → MoCp(CO)⁻ + allyl", "note": "The methods disagree on the spin of MoCp(CO)⁻: the singlet is lower in B2GP-PLYP-D3(BJ), by up to 0.10 eV. The relaxed MoCp(CO)⁻ is taken as the quintet in every method. The triplet of MoCp(allyl)(CO) lies too close to its singlet to be sure of its spin. Its own record has more doubts.", "ωB97M-V": 2.65, "PBE0-D3(BJ)": 2.53, "r²SCAN-D4": 2.34, "B2GP-PLYP-D3(BJ)": 2.98}, {"member": "e⁻ + MoCp(allyl)(CO)2 → MoCp(CO)2⁻ + allyl", "ωB97M-V": 1.91, "PBE0-D3(BJ)": 1.77, "r²SCAN-D4": 1.56, "B2GP-PLYP-D3(BJ)": 1.83}], "agreement": {"margin": 0.05, "all methods": {"on_each_member's_sign": {"agree": 3, "disagree": 0}, "on_each_pair's_order": {"agree": 2, "disagree": 0, "too_close_to_tell": 1}}, "PBE0-D3(BJ) against ωB97M-V": {"on_each_member's_sign": {"agree": 3, "disagree": 0}, "on_each_pair's_order": {"agree": 3, "disagree": 0}, "mean_difference": -0.143, "mean_absolute_difference_as_percent_of_the_mean_size": 5.8, "mean_absolute_difference_in_changes_between_members_as_percent_of_their_mean_size": 5.6}, "r²SCAN-D4 against ωB97M-V": {"on_each_member's_sign": {"agree": 3, "disagree": 0}, "on_each_pair's_order": {"agree": 2, "disagree": 0, "too_close_to_tell": 1}, "mean_difference": -0.367, "mean_absolute_difference_as_percent_of_the_mean_size": 14.9, "mean_absolute_difference_in_changes_between_members_as_percent_of_their_mean_size": 14.4}, "B2GP-PLYP-D3(BJ) against ωB97M-V": {"on_each_member's_sign": {"agree": 3, "disagree": 0}, "on_each_pair's_order": {"agree": 2, "disagree": 0, "too_close_to_tell": 1}, "mean_difference": 0.137, "mean_absolute_difference_as_percent_of_the_mean_size": 7.7, "mean_absolute_difference_in_changes_between_members_as_percent_of_their_mean_size": 45.6}}}]}